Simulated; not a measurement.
{"formula": "MoSi2", "space_group": "I4/mmm", "property": "dilute substitutional solute", "of": {"solute": "Se"}, "method": {"name": "r²SCAN supercell, relaxed in a fixed cell and corrected for its strain", "program": "dft", "known_error": "In pure non-magnetic metals, plain r²SCAN missed 22 measured heats of solution by 0.13 eV on average and up to 0.5, 32 changes of volume by 0.6 Å³ and up to 3.8, with transition metals' the worst, and 18 bindings with a vacancy by 0.07 eV and up to 0.2, and all three heats at saturation were 0.3 to 0.7 eV too high; no compound was checked."}, "notes": ["One atom of Se took the place of one of Si or Mo in a supercell of 60 atoms that repeats every 10.1 Å, and the atoms were relaxed in the fixed cell. Each of two unlike sites was calculated.", "No site between the atoms was calculated. Each relaxation kept its starting symmetry, so a lower form with less would have been missed. Zero-point motion and the entropy of vibrations are left out."], "caution": "Some of these results are doubtful; see the notes after them.", "structure": {"cell": {"a": 3.202, "c": 7.819}, "sites": [["Mo", "2a", 0, 0, 0], ["Si", "4e", 0, 0, 0.3353]], "relaxed_in": "r²SCAN", "starting_structure": "a measured one from the Crystallography Open Database"}, "values": {"replaces": "Si", "heat_of_solution_from_its_element_eV": 1.64, "chemical_potential_of_the_replaced_atom_for_that_heat_from_its_element_eV": -0.55, "heat_of_solution_at_saturation_eV": 2.61, "change_of_volume_Å3_per_solute_atom": 4.4, "strongest_binding_with_a_neighbouring_vacancy_that_is_not_rare_at_that_chemical_potential_eV": null}, "ground_state": {"method": "r²SCAN", "program": "dft", "energy_above_hull_meV_per_atom": 0, "magnetic_order": "none"}, "notes_on_the_results": {"notes": ["With a vacancy of Si at 2.58 Å, a check fails. The electrons or holes that it frees crowd the bands of so small a supercell, which can make its energy far too high. So any figure below for the binding energy is only as calculated, and doesn't count as a value.", "Its heat of solution on Si is 1.64 eV, counted from trigonal Se (space group P3_121). That is for the growth of the host that favours the solute most, with a chemical potential, counted from the element at 0 K, of −0.55 eV for Si, in equilibrium with solid Mo₅Si₃ from the Materials Project. It would be 6.88 eV on Mo, in the growth that favours each. So those differences aren't site preferences. In a growth in which the host is poorest in Si, the Se prefers the site of Si to that of Mo by 6.34 eV. In a growth in which the host is poorest in Mo, the Se prefers the site of Si to that of Mo by 4.68 eV. At saturation the heat on Si is 2.61 eV, with chemical potentials, counted from the elements at 0 K, of −0.65 eV for Se and −0.24 eV for Si, in equilibrium with solid MoSe₂ from the Materials Project. The higher that is, the less dissolves.", "Relaxing moves the nearest atoms: 5 Si by 0.09 Å outwards on average; 5 Mo by 0.01 Å inwards on average. By the cell's stress and the host's bulk modulus, each atom of Se would swell the crystal by 4.4 Å³, or 33% of a mean atom's volume. For the fixed cell's strain, 0.01 eV has been taken off its energy there. No moment was put on the solute.", "Its binding energy with a vacancy of Si at 2.58 Å is 1.93 eV, so they attract. There the Se, which is on Si, moves 0.24 Å towards the empty site. With other neighbours it is 1.62 eV for Si at 2.63 Å, 0.92 eV for Mo at 2.62 Å and 0.57 eV for Mo at 2.60 Å. Each is counted from the solute and the vacancy in cells of their own, with every cell corrected for its strain. A lone vacancy takes 2.39 eV on Si and 3.61 eV on Mo, in the growth for which the heat of solution is given. A kind that takes over 0.3 eV more than the cheapest is rare, and its binding doesn't count.", "With the Se on Mo, a check fails. The electrons or holes that it frees crowd the bands of so small a supercell, which can make its energy far too high. That bears on no value, but does on any figure above for that site or pair."]}, "run_times": {"this_property": ["Choice of a supercell: 4 s on 16 vCPUs (Intel Xeon).", "r²SCAN single point, 3 runs (3 atoms, 4,000 k-points): 35 to 55 s each on 4 vCPUs (Intel Xeon), summing to 2.4 min.", "r²SCAN single point, 16 runs: from 20 s (59 atoms, 3×3×3 k-mesh, spin-polarised) to 4.5 min (59 atoms, 200 k-points) on 16 vCPUs (AMD EPYC), summing to 23 min.", "r²SCAN relaxation in a fixed cell, 16 runs (3×3×3 k-mesh): from 20 s (60 atoms, 4 steps) to 76 s (59 atoms, 6 steps) on 16 vCPUs (AMD EPYC), summing to 9.2 min.", "Together these used 8.9 vCPU-hours.", "Its runs, timed or not, include those on the perfect crystal, but not any shared ones behind its elements' energies and its competing phases."]}}